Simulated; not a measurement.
{"formula": "WMoSe4", "space_group": "P-6m2", "property": "point defect", "of": {"defect": "W vacancy"}, "method": {"name": "r²SCAN+rVV10 supercell at one k-point, searched from several starting structures in PBEsol, corrected for its size, and set against HSE06's band edges", "program": "VASP 6.6.1, with our DFT code for the band edges and the permittivity, and pydefect 0.10.1 for the correction", "known_error": "This sort of defect wasn't checked systematically, but donors' levels deeper than 0.1 eV were 0.4 eV from measured ones on average, and anion vacancies' 0.6 eV; formation energies were 0.5 eV off for Schottky and Frenkel pairs, nearly all in halides, and a like calculation of neutral oxygen vacancies was 0.8 eV off."}, "notes": ["Charges from +2 to −4 were calculated, in a supercell of 54 atoms whose images lie 9.9 Å apart. There, at one mean-value k-point, away from Γ, VASP relaxed 50 defect structures with PBEsol, and then, with r²SCAN+rVV10, the best at each charge that the defect held. A relaxation stops, often at its first step in the second functional, once it is predicted to gain under 4 meV more in the first or 8 meV in the second, and that gain is counted. One that runs out of steps may have up to 50 meV left. The size correction (after Kumagai and Oba) uses a static permittivity of 6.6 to 15.5 by axis."], "caution": "Some of these results are doubtful; see the notes after them.", "values": {"host_band_gap_eV": 1.42, "stable_charges": [0, -1, -2], "transition_levels": [{"charges": "0/-1", "above_valence_band_eV": 0.58, "below_conduction_band_eV": 0.84}, {"charges": "-1/-2", "above_valence_band_eV": 1.02, "below_conduction_band_eV": 0.4}], "formation_energy_with_fermi_level_at_valence_band_top_eV": {"0": 3.38, "-1": 3.96, "-2": 4.98, "-3": 6.63}, "formation_energy_with_fermi_level_in_mid_gap_eV": 3.25, "growth_for_these_energies": {"favours_the_defect": "most", "chemical_potentials_from_elements_at_0_K_eV": {"W": -1.85}, "in_equilibrium_with": ["elemental Se", "solid W₂MoSe₆ from our own calculations", "solid MoSe₂ from the Materials Project"]}, "opposite_growth": {"chemical_potentials_from_elements_at_0_K_eV": {"W": 0.0}, "in_equilibrium_with": ["elemental W"], "adds_to_formation_energy_eV": 1.85}, "unpaired_electrons": {"0": 2, "-1": 3, "-2": 0}, "capture_of_a_carrier": {"charge_before": 0, "captures": "electron", "zero_phonon_line_eV": 0.84, "relaxation_energy_eV": 0.06, "mean_phonon_energy_meV": null, "huang_rhys_factor": null, "classical_barrier_to_nonradiative_capture_eV": null, "emission_peak_if_radiative_eV": 0.78, "emission_width_at_300_K_eV": 0.14}}, "structure": {"cell": {"a": 3.305, "c": 13.125}, "sites": [["W", "1a", 0, 0, 0], ["Mo", "1d", "1/3", "2/3", 0.5], ["Se", "2h", "1/3", "2/3", 0.1267], ["Se", "2i", "2/3", "1/3", 0.3737]], "relaxed_in": "r²SCAN+rVV10", "starting_structure": "a calculated one from the Open Quantum Materials Database"}, "ground_state": {"method": "r²SCAN+rVV10", "program": "our DFT code", "energy_above_hull_meV_per_atom": 3, "magnetic_order": "none"}, "notes_on_the_results": {"notes": ["Aligned by the mean electrostatic potential, HSE06's valence-band top lies 0.20 eV below r²SCAN+rVV10's, and its conduction-band bottom 0.19 eV above r²SCAN+rVV10's, whose gap is 1.03 eV with the supercell's settings. These values leave out spin–orbit coupling, which narrows the ground state's gap by 0.07 eV. Unless it is said below, a deep level stays put while those edges move, so its depth changes by that edge's shift.", "No positive state was found to be stable in the gap (though the crossing (+1/0) lies only 0.13 eV inside the valence band).", "At a charge of −2, its 6 nearest Se (at first 2.53 Å away) move by up to 0.1 Å outwards and 0.4 Å inwards. At a charge of −1, with three unpaired electrons and 66% of the atoms' spin on three W and two Se, its 6 nearest Se (at first 2.53 Å away) move by up to 0.2 Å inwards. At a charge of 0, with two unpaired electrons and 71% of the atoms' spin on two W and three Se, its 6 nearest Se (at first 2.53 Å away) move by up to 0.1 Å outwards and 0.3 Å inwards.", "These energies put the crystal 3 meV per atom above its competing phases of other formulas, which is within the functional's error, so it is taken as level with them, which narrows the chemical potentials' range or fixes them.", "At a charge of 0 the defect can capture an electron from the conduction-band bottom, which frees 0.84 eV. The atoms then move, by 2.1 amu^½ Å in mass-weighted distance, and give 0.06 eV to phonons, so the emission peaks at 0.78 eV. They relax too little within the cell for the phonons' energy to be told from noise, but by a classical estimate the band is 0.14 eV wide at half its height at 300 K. As it came, that energy is 18 meV, for a Huang–Rhys factor of 3.6, which is only for information. The two states' parabolas cross 2.3 eV up, which is the classical barrier to capture without light. Any error in HSE06's gap passes into these energies. With so little relaxation the barrier can't be told from noise either. In our tests in GaN, this method's emission peaks were 0.15 to 0.9 eV too low.", "At a charge of −2 or above, the vacancy's holes can bond the anions around it in many ways. So further starting structures brought those anions together, or moved one towards the empty site. The most promising new structures, if any, were also relaxed in r²SCAN+rVV10, and count where it finds them clearly lower. A still lower one isn't ruled out. Not every starting structure settled in the search for a distortion that traps a hole at a charge of −2, so a lower state at a charge of −1 may have been missed.", "These numbers aren't settled, and are only for information. With the Fermi level at the valence-band top, the formation energy came out at 3.94 eV at a charge of +2, 3.51 eV at +1 and 8.90 eV at −4.", "At a charge of −3, where it isn't stable, the last carriers may be the band's own, which only so small a cell holds near the defect. Each charge's spin was chosen at a k-point that splits degenerate levels, and in PBEsol unless another came close there, so a higher one may be the true one.", "The remaining notes are on the crystal's structure and ground state.", "The crystal's relaxation began in space group Amm2 with 6 atoms in the primitive cell, and ended within 0.03 Å of the higher symmetry of space group P-6m2.", "At its size, the gap in r²SCAN+rVV10 is typically 20 to 40% too narrow, by our tests, and can be under half the real one."]}, "run_times": {"this_property": ["Our DFT code, r²SCAN single point, 2 runs (6 atoms): 6 s (96 k-points) and 13 s (363 k-points) on 4 vCPUs (AMD EPYC).", "Our DFT code, r²SCAN single point with band energies, 4 runs (6 atoms): from 12 s (96 k-points, bands at 131 k-points) to 16 s (96 k-points, bands at 56 k-points) on 4 vCPUs (AMD EPYC), summing to 55 s.", "Our DFT code, HSE06 single point with band energies (6 atoms, 128 k-points, bands at 4 k-points): 72 s on 16 vCPUs (AMD EPYC).", "Our DFT code, r²SCAN DFPT Γ-point phonons, permittivity and Born charges with their ground state (6 atoms, 200 k-points, further k-points of its own for the field's response): 44 s on 16 vCPUs (AMD EPYC).", "pydefect, finite-size charge corrections, 50 runs: 2 to 3 s each on 4 vCPUs, summing to 1.8 min.", "Its runs, timed or not, include those on the perfect crystal, and any on an element, but not those behind its hull of competing phases."]}}